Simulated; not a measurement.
{"what": "the F 1s, Si 2p, Zn 2p and O 1s XPS lines at a defect", "defect": "a vacancy of O", "passivant": "F", "place": "1.6 Å into the amorphous SiO₂ from interface 1, amorphous InGaZnO₄ under amorphous SiO₂", "stack": "amorphous SiO₂ on amorphous InGaZnO₄", "series": ["XPS lines: F at the O vacancy of amorphous SiO₂ in a stack of amorphous SiO₂ on amorphous InGaZnO₄, by its depth at interface 1, amorphous InGaZnO₄ under amorphous SiO₂"], "model": "The clean cell has 245 atoms and is 11.0 × 11.0 Å in the plane. It repeats 14 Å of amorphous InGaZnO₄ and 12 Å of amorphous SiO₂, with no vacuum. The periodic stack has 14 Å of amorphous InGaZnO₄ and 12 Å of amorphous SiO₂, with two abrupt interfaces and no hydrogen. Both glasses were melted and quenched together, with walls to keep their cations from mixing, on the learned potential NEP89, and then annealed on the learned potential PET-MAD, while a restraint kept the layers from polarising along the normal. This one was chosen from 8 that r²SCAN relaxed, by their energies, gaps, built-in fields and odd coordinations. r²SCAN aged it by keeping whichever of 644 local disturbances lowered it, and relaxed its atoms and its period at a fixed area. The disorder of so small a cell leaves a built-in field of about 0.6 V/nm in the amorphous SiO₂, in r²SCAN. It is one model of many possible local structures.", "method": "XPS binding energies by ΔSCF in VASP 6.6.1, with plane waves to 420 eV and PAW potentials, in the screened hybrid HSE06, the meta-GGA r²SCAN and the GGA PBEsol, each self-consistent. A binding energy is the total energy with one core electron taken from one atom, less the ground state's, with the atoms held. The valence electrons relax about the hole. The hole is spherical and has no spin, and the other core electrons are frozen, so there are no multiplets, spin–orbit splittings, satellites or widths. The structures were relaxed beforehand in our DFT code's HSE06. The runs have the one k-point (¼, ¼, ¼). The electron leaves the cell, and the hole's periodic images are removed by this study's own solution of Komsa and Pasquarello's model, with the layers' calculated optical permittivities. That leaves a lone hole at its nearest interface, with the thick layer on each side going on for ever, and with any layer of under 8.5 Å between them as it is. No layer has free carriers. The defect has the lowest form that a search found near its site, from starts that were built by rule or proposed by learned potentials. It's named as it was built, and its bonds show what it became. Only a few of the added and near atoms have a hole. Most near ones were picked for a bond to an added atom or for the largest change of their potential in our DFT code, so they aren't typical. Each charge has the spin that a search for lower electronic states found in our DFT code, and keeps it with the hole. Of the charges that stayed at the defect, those given are up to three that HSE06 has lowest as the Fermi level crosses the upper half of the gap of amorphous InGaZnO₄, with the one at its top, and the neutral one of a bare O vacancy. None under −4 was tried, and those over +4 only for some impurities and added protons. The defect's own images are removed by that model too, with static permittivities, and its cell is lined up with the clean stack at the far atoms. The PAW files are F, Ga_d, In_d, O, Si_GW and Zn. VASP's warning from BRMIX comes once, as a charged cell's run starts from neutral atoms' densities, and is harmless there. Where mixing didn't settle, a run went on by direct minimisation, and any error from FEXCP is that first try's.", "known_errors": "Against measurements, this study's HSE06 values (r²SCAN's at metals) were off on average by 0.32 eV (28.4%) in 55 shifts of atoms at interfaces or defects (with the right sign in 50 of the 51 of 0.3 eV or more), 0.33 eV (12.1%) in 16 shifts between layers (with the right sign in 16 of the 16 of 0.3 eV or more) and 0.42 eV (42% of a typical shift of 1 eV) in 38 lines counted from another element's or from a metal's Fermi level. Our marks are 25% with nine right signs in ten for each of the first two groups, and 0.5 eV for the third. By those, the first misses. Without GeO₂'s values, whose miss led us to change Ge's PAW file, the first group was 0.29 eV (26.6%) off, and the first misses. 49 more measured values have no calculated one. A measured peak's assignment to a bonding is itself often inferred, and some were measured on another shell, as Ga's and Ge's 3d. Of the shifts in the first two groups, Si's 36 were 0.20 eV (10.8%) off; O's 12 were 0.50 eV (32.1%) off. As a test of the frozen core, HSE06's shifts between gas molecules were set against all-electron ΔSCF in PySCF: F 1s was, on average over 9 shifts, 0.05 eV (3%) off, mostly too large; Si 2p was, on average over 5 shifts, 0.26 eV (12%) too large; Zn 2p was, on average over 2 shifts, 0.07 eV (5%) too small; O 1s was, on average over 15 shifts, 0.02 eV (1%) off. In r²SCAN, a cell of twice the area moved six shifts in three clean stacks by up to 0.04 eV (4% of a shift of 1 eV), and a 4 × 4 mesh of k-points by up to 0.01. A shift between two layers includes this model's interface dipole. Its error can only be judged from the band offsets, which have the functional's own error too. In our DFT code's HSE06 its barrier for holes from amorphous InGaZnO₄ into amorphous SiO₂, as a mean over its interfaces, is 0.81 eV (51%) under one laboratory's measurement. Over this study's defects the size checks average 0.02, 0.03 and 0.07 eV at charges 0, ±1 and ±2 (about 9, 3 and 6% of the initial-state changes), though far-reaching forms have none. At ±3 and ±4, where few have one, the correction for the defect's images averages 0.4 eV (25%). No higher charge has one, so those are the least sure. ", "notes": ["With the defect in charge +1, O107 lies 1.6 Å from its own site in the clean stack; 15 bonds beyond the defect's own atoms have formed or broken, so the changes include a rearrangement of the stack."], "conventions": "A shift is positive where the binding energy is higher, and counts from a layer's mean line in the clean stack: Si 2p from that of the amorphous SiO₂ and Zn 2p and O 1s from that of the amorphous InGaZnO₄. A mean line is that of the layer's regular inner atoms, with their mean initial state and the mean screening of up to three of them. A shift's initial-state part is that of the core's Kohn–Sham level in the ground state, and its final-state part is the rest, which comes from how the hole is screened. Each binding energy is calculated as a difference from the same line in a gas, and put on an absolute scale by the measured F 1s at 694.23 eV in HF (as given in Huang, J. Chem. Theory Comput., 20, 7990, 2024), Si 2p at 107.3 eV in SiH₄ (as given in Ozaki, arXiv:1607.05544, 2016), Zn 2p₃/₂ at 1029.1 eV in Zn (as given in J. Chem. Phys., 68, 696, 1978) and O 1s at 539.9 eV in H₂O (as given in Huang, J. Chem. Theory Comput., 20, 7990, 2024). A shift uses no measured value. The valence edge of amorphous InGaZnO₄ is its bulk's, at the layer's middle in the clean stack, in each functional's own bands, and a crystal's includes spin–orbit coupling. Its distance from this cell's last filled level is our DFT code's, with r²SCAN's for PBEsol. A measurement from the Fermi level is higher by that level's height over the edge. An IAO charge is an atom's charge in our DFT code's intrinsic atomic orbitals, in HSE06, without the hole. Atoms keep their numbers in the clean stack. A depth counts from the plane that divides two layers, which an interface's own atoms can lie on either side of. Interface 1 is amorphous InGaZnO₄ under amorphous SiO₂. Interface 2 is amorphous InGaZnO₄ over amorphous SiO₂. Added atoms follow the last. A change is an atom's binding energy with the defect, less its own in the clean stack. Places in Å count from the defect's centre, with z across the layers.", "mean_lines_of_the_clean_stack": [{"line": "Zn 2p", "layer": "amorphous InGaZnO₄", "inner_atoms": 12, "of_which_a_hole_counts_in_the_mean": 3, "shift_eV": "the zero", "Zn 2p₃/₂ binding energy from the valence edge of amorphous InGaZnO₄, eV": {"HSE06": 1019.2, "r²SCAN": 1019.91, "PBEsol": 1020.07}, "standard_deviation_of_their_initial_state_shifts_in_PBEsol_eV": 0.22, "slope_of_the_layer's_initial_state_shifts_along_z_in_PBEsol_eV_per_nm": -0.1, "part of the line that is screening by the other layers, in the continuum model, eV": 0.05}, {"line": "O 1s", "layer": "amorphous InGaZnO₄", "inner_atoms": 48, "of_which_a_hole_counts_in_the_mean": 3, "shift_eV": "the zero", "O 1s binding energy from the valence edge of amorphous InGaZnO₄, eV": {"HSE06": 527.8, "r²SCAN": 528.65, "PBEsol": 529.04}, "slope_of_the_layer's_initial_state_shifts_along_z_in_PBEsol_eV_per_nm": -0.1, "part of the line that is screening by the other layers, in the continuum model, eV": 0.04}, {"line": "Si 2p", "layer": "amorphous SiO₂", "inner_atoms": 19, "of_which_a_hole_counts_in_the_mean": 3, "shift_eV": "the zero", "Si 2p binding energy from the valence edge of amorphous InGaZnO₄, eV": {"HSE06": 100.33, "r²SCAN": 101.15, "PBEsol": 101.21}, "standard_deviation_of_their_initial_state_shifts_in_PBEsol_eV": 0.23, "slope_of_the_layer's_initial_state_shifts_along_z_in_PBEsol_eV_per_nm": 0.53, "part of the line that is screening by the other layers, in the continuum model, eV": -0.11}, {"line": "O 1s", "layer": "amorphous SiO₂", "inner_atoms": 37, "of_which_a_hole_counts_in_the_mean": 3, "shift_eV": {"HSE06": 1.6, "r²SCAN": 1.64, "PBEsol": 1.53}, "O 1s binding energy from the valence edge of amorphous InGaZnO₄, eV": {"HSE06": 529.41, "r²SCAN": 530.29, "PBEsol": 530.57}, "standard_deviation_of_their_initial_state_shifts_in_PBEsol_eV": 0.22, "slope_of_the_layer's_initial_state_shifts_along_z_in_PBEsol_eV_per_nm": 0.53, "part of the line that is screening by the other layers, in the continuum model, eV": -0.09}], "the_same_atoms_in_the_clean_stack": [{"atom": "Si174", "place": "1.4 Å into the amorphous SiO₂ from interface 1", "bonds_angstrom": {"O116": 1.604, "O244": 1.613, "O243": 1.614, "O105": 1.637}, "iao_charge": 1.8, "parts_of_PBEsol's_shift_eV": {"initial_state": -0.09, "final_state": -0.28}}, {"atom": "Zn56", "place": "0.3 Å into the amorphous InGaZnO₄ from interface 1", "bonds_angstrom": {"O63": 1.959, "O67": 1.978, "O130": 2.014, "O194": 2.043, "O105": 2.279}, "iao_charge": 1.55, "Zn 2p shift, eV": {"HSE06": -0.03, "r²SCAN": -0.02, "PBEsol": -0.01}, "parts_of_PBEsol's_shift_eV": {"final_state": 0.28}}, {"atom": "O107", "place": "1.7 Å into the amorphous SiO₂ from interface 1", "bonds_angstrom": {"Si149": 1.569, "In30": 1.995}, "bond_angles_degrees": [129], "iao_charge": -0.91, "O 1s shift, eV": {"HSE06": -0.28, "r²SCAN": -0.24, "PBEsol": -0.28}, "parts_of_PBEsol's_shift_eV": {"initial_state": -1.37, "final_state": 1.09}}], "with_the_defect": [{"charge": "+1", "net_spin_moment_mu_B": 0, "Fermi levels at which our DFT code's HSE06 has it lowest of the charges that stayed at the defect, in eV over the valence edge of amorphous InGaZnO₄ where that layer comes nearest, in a gap of 2.62 eV": [0.0, 2.62], "place": "2.1 Å into the amorphous SiO₂ from interface 1", "new_bonds_angstrom": {"Ga9–O231": 2.17, "In30–O184": 2.21, "In30–O244": 2.34, "Zn49–O61": 2.07, "Zn49–O202": 2.09, "Zn53–O123": 2.07, "Zn54–O108": 2.18, "Zn56–O107": 2.3, "Si149–O176": 1.64, "Si174–F246": 1.58}, "broken_bonds_angstrom": {"Ga11–O176": 3.17, "In25–O184": 2.68, "In30–O176": 3.41, "Zn49–O100": 3.24, "Zn49–O178": 2.82, "Zn54–O61": 3.46}, "atoms_with_a_hole": [{"atom": "F246", "which": "added", "place": "2.1 Å into the amorphous SiO₂ from interface 1", "bonds_angstrom": {"Si174": 1.582}, "iao_charge": -0.53, "F 1s binding energy from the valence edge of amorphous InGaZnO₄, eV": {"HSE06": 684.09, "r²SCAN": 684.98, "PBEsol": 685.11}}, {"atom": "Si174", "which": "bonded to the added F", "place": "1.5 Å into the amorphous SiO₂ from interface 1", "bonds_angstrom": {"F246": 1.582, "O243": 1.585, "O116": 1.587, "O244": 1.66}, "iao_charge": 1.86, "parts_of_PBEsol's_shift_eV": {"initial_state": 0.48, "final_state": -0.19}, "change_eV": {"HSE06": 0.77, "r²SCAN": 0.73, "PBEsol": 0.66}, "parts_of_PBEsol's_change_eV": {"initial_state": 0.58, "final_state": 0.08}}, {"atom": "Zn56", "which": "2.7 Å from the defect's centre", "place": "0.2 Å into the amorphous InGaZnO₄ from interface 1", "bonds_angstrom": {"O63": 1.984, "O67": 2.015, "O130": 2.094, "O194": 2.133, "O107": 2.297}, "iao_charge": 1.56, "Zn 2p shift, eV": {"HSE06": 0.59, "r²SCAN": 0.56, "PBEsol": 0.49}, "parts_of_PBEsol's_shift_eV": {"initial_state": 0.14}, "change_eV": {"HSE06": 0.61, "r²SCAN": 0.58, "PBEsol": 0.51}, "parts_of_PBEsol's_change_eV": {"initial_state": 0.44, "final_state": 0.07}}, {"atom": "O107", "which": "2.6 Å from the defect's centre", "place": "0.5 Å into the amorphous SiO₂ from interface 1", "bonds_angstrom": {"Si149": 1.615, "In30": 2.02, "Zn56": 2.297}, "bond_angles_degrees": [93, 121, 146], "iao_charge": -0.95, "O 1s shift, eV": {"HSE06": 0.91, "r²SCAN": 0.89, "PBEsol": 0.81}, "parts_of_PBEsol's_shift_eV": {"initial_state": -0.06, "final_state": 0.87}, "change_eV": {"HSE06": 1.19, "r²SCAN": 1.13, "PBEsol": 1.08}, "parts_of_PBEsol's_change_eV": {"initial_state": 1.32, "final_state": -0.24}}], "near_atoms_angstrom": {"F246": [0.0, 0.0, 0.0], "Si174": [0.81, -1.22, -0.6], "O116": [2.1, -1.42, 0.3], "O243": [1.18, -1.02, -2.13], "O107": [-1.93, -0.71, -1.66], "O244": [-0.09, -2.6, -0.45], "Zn56": [-0.81, 1.19, -2.3], "O63": [1.08, 1.75, -2.17], "O200": [-3.17, -0.05, 0.62], "Si149": [-3.14, 0.12, -0.99], "Si161": [2.41, -1.37, 1.87], "O97": [2.41, 0.18, 2.33], "O194": [-2.66, 1.62, -1.32], "O177": [1.25, 3.39, -0.2], "O197": [1.26, -2.17, 2.66], "In30": [-2.01, -2.73, -1.78], "Si165": [1.68, 3.2, -1.76]}, "PBEsol's initial-state changes of the near atoms' lines, with no hole, eV": {"Si174 2p": 0.58, "O116 1s": 0.34, "O243 1s": 0.14, "O107 1s": 1.32, "O244 1s": 1.34, "Zn56 2p": 0.44, "O63 1s": 0.22, "O200 1s": 0.4, "Si149 2p": 0.54, "Si161 2p": 0.17, "O97 1s": 0.34, "O194 1s": 0.14, "O177 1s": 0.22, "O197 1s": 0.21, "In30 3d": 0.8, "Si165 2p": 0.1}}], "agreement_of_the_functionals_on_the_changes": {"margin": 0.1, "all methods": {"on_each_atom's_sign": {"agree": 3, "disagree": 0}, "on_each_pair's_order": {"agree": 3, "disagree": 0}}, "r²SCAN against HSE06": {"on_each_atom's_sign": {"agree": 3, "disagree": 0}, "on_each_pair's_order": {"agree": 3, "disagree": 0}, "mean_difference": -0.0433, "mean_absolute_difference_as_percent_of_the_mean_size": 5.1, "mean_absolute_difference_in_changes_between_atoms_as_percent_of_their_mean_size": 5.2}, "PBEsol against HSE06": {"on_each_atom's_sign": {"agree": 3, "disagree": 0}, "on_each_pair's_order": {"agree": 3, "disagree": 0}, "mean_difference": -0.107, "mean_absolute_difference_as_percent_of_the_mean_size": 12.5, "mean_absolute_difference_in_changes_between_atoms_as_percent_of_their_mean_size": 1.7}}, "median minutes for one hole on 32 CPUs, with each functional starting from the last one's orbitals": {"PBEsol": 6.2, "r²SCAN": 7.2, "HSE06": 62.5}, "run_times": ["single points of the ground state in VASP, in PBEsol, then r²SCAN, then HSE06, 2 runs (245 atoms): 4,655 to 4,713 s each on 32 vCPUs (Intel Xeon).", "single points with a core hole in VASP, in PBEsol, then r²SCAN, then HSE06, 19 runs (245 atoms): 2,854 to 8,041 s each on 32 vCPUs (AMD EPYC, Intel Xeon)."]}